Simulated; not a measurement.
{"material": "amorphous SiO₂/largely crystalline HfO₂ with an oxide layer of 50% Al and 50% Ti, at 3.6×10¹⁴ cations/cm²", "family": "thinner and thicker dipole layers between amorphous silica and largely crystalline hafnia", "design": {"dopant": "Al", "codopant": "Ti", "share": 50, "cations": 4}, "added_cations_1e14_per_cm2": {"Al": 1.81, "Ti": 1.81}, "method": "Learned potentials made this structure. NEP89 quenched the two films, and PET-MAD relaxed them, and then, with every mass set to 25 u, melted the middle of the stack at 5000 K, held it at 3200 K for 4.5 ps, cooled it to 1400 K in 9 ps and then to 100 K, and relaxed it. r²SCAN at 500 eV (PAW, Γ point, dipole correction) then relaxed it for up to 12 steps, towards 0.12 eV/Å. Atoms tagged 0 stayed where the potentials put them, and those tagged 2 moved as one body. The undoped stacks' and crystalline oxides' values were calculated beforehand in the DFT code, with the same PAW files. A threshold shift is the vacuum step of a blank, which is the same stack with a layer of HfO₂, less this stack's. The blank's layer has as many cations as this one. What HSE06 adds to the blank is taken from a blank with eight. No cell was tested for whether bonds still join the silica to the hafnia.", "check_against_measurements": "At this dose the method failed its check. With La, Al and Y, mean shifts from the blank were 0.165 V off, where predicting no shift gives 0.166, though the three came out in the measured order. From the stack with no layer, which wasn't the check's zero, they were 0.05 V off. The measured values were interpolated or scaled from other doses, and the other elements and quantities are unchecked at this one. Measured with Al alone, in other stacks: +40 mV for each 10¹⁴/cm² (Suarez-Segovia et al., IEEE Electron Device Letters), and +0.12 V for 0.56 nm of its oxide (Zheng et al., IEEE Transactions on Electron Devices, 2022). Measured with Ti alone, in other stacks: about +0.25 V for 1 nm of its oxide (Maeng et al., Applied Physics Letters 96, 082905, 2010).", "limits": "There is no silicon channel, gate metal or fixed charge, and the layer was put at the interface by hand. The potentials have no explicit long-range electrostatics. PET-MAD's energies favour large dipoles more than r²SCAN's do, so it probably exaggerates differences between layers. The slab's free faces can set its gap. The melt's height is fixed by an assumed volume for each oxide, which the added thickness mostly repeats.", "note": "This is one small glass. Its step scatters from glass to glass by 0.6 to 1.2 V, depending on the layer, so only the mean of many is a prediction. A state's shares are as the DFT code divides it among the atoms, and another division would give other shares.", "zero_of_the_shifts": "The blank only adds HfO₂ to HfO₂, which should shift nothing, yet its vacuum step lies 0.21 ± 0.05 V from that of the stack with no layer, for an unknown cause. So the zero of these shifts is unsure by about that much, and those from the blank were mostly more negative than the measured ones.", "threshold_shift_of_all_cells_V": {"mean": 0.027, "standard_error": 0.071, "cells": 127, "mean_from_the_stack_with_no_layer": 0.244}, "r2SCAN": {"vacuum_step_hafnia_less_silica_eV": -0.656, "slab_gap_eV": 4.197, "highest_filled_state_shares": {"O": 0.96, "Si": 0.0, "Hf": 0.04, "Al": 0.0, "Ti": 0.0}, "lowest_empty_state_shares": {"O": 0.24, "Si": 0.02, "Hf": 0.04, "Al": 0.0, "Ti": 0.71}, "threshold_shift_V": -0.263, "largest_force_left_eV_per_angstrom": 0.098, "dopants": {"Al": {"effective_coordination_number": 4.06, "oxygen_bond_angstrom": 1.795, "share_of_its_oxygens_on_Si": 0.62, "share_of_its_oxygens_on_Hf": 0.38}, "Ti": {"effective_coordination_number": 3.53, "oxygen_bond_angstrom": 1.792, "share_of_its_oxygens_on_Si": 0.14, "share_of_its_oxygens_on_Hf": 0.86}}, "Si_O_Si_bridges": 44, "oxygens_on_one_Si": 8, "O_O_bonds": 0}, "structure_from_the_learned_potentials": {"cell_angstrom": [10.5, 10.5, 28.0], "elements": "O Si O Si O O O O O O Si O Si O O O O Si O Si O O O Si O O Si O O O O Si Si Si O O Si O Si O O O O O O O Si Si Si O Si O Si Si O Si O O O O Si O Si Si O O O O O O Si O O Hf O O Hf Hf Hf Hf O Hf O O Hf O Hf Hf Hf Hf O Hf O O O Hf O O Hf Hf O O O O O O O O O O O Hf Hf O O O O O Hf O Hf Hf O Hf Hf O O O Hf O O O O O O O Hf O O O O O O O Al Ti Al O O O Ti O O O O", "tags": "01110011101001001010010001100110000011100011000111010000011110111111101121121222211212222111122112211222212212121121222121121112222112111112121111111111111", "positions_angstrom": [[3.092, 1.121, 7.814], [0.211, 8.815, 11.621], [5.196, 5.925, 10.161], [5.846, 9.035, 11.162], [2.183, 6.984, 6.022], [3.866, 6.94, 8.063], [1.659, 2.203, 9.823], [10.316, 8.316, 10.124], [3.232, 0.872, 11.948], [9.058, 6.115, 8.732], [2.953, 10.067, 11.073], [5.565, 9.463, 7.655], [1.804, 0.98, 8.779], [0.152, 5.958, 10.867], [3.583, 2.873, 6.0], [0.832, 9.074, 6.661], [10.015, 3.603, 9.992], [8.568, 6.41, 7.221], [2.055, 10.208, 9.736], [7.041, 9.083, 8.217], [3.903, 4.361, 8.297], [10.339, 7.699, 12.72], [1.005, 6.893, 8.334], [4.42, 4.039, 6.782], [9.868, 6.897, 6.332], [5.786, 7.623, 11.936], [5.724, 9.708, 14.004], [9.535, 0.22, 5.653], [8.294, 2.97, 8.282], [0.104, 2.239, 12.21], [4.319, 9.332, 10.658], [8.001, 0.454, 6.186], [0.483, 0.132, 6.388], [3.167, 1.306, 6.209], [6.786, 10.088, 5.448], [8.024, 4.979, 6.599], [2.99, 4.741, 11.402], [6.049, 5.122, 12.578], [7.537, 4.591, 12.321], [7.524, 7.674, 7.463], [7.779, 2.079, 6.007], [0.487, 0.898, 7.834], [6.853, 9.024, 9.857], [8.497, 5.889, 12.282], [7.997, 10.326, 7.715], [5.934, 3.531, 6.989], [3.774, 6.914, 6.419], [8.51, 3.0, 9.896], [0.704, 2.98, 10.825], [1.856, 9.156, 12.01], [7.532, 3.424, 6.931], [3.635, 5.911, 12.349], [3.947, 5.738, 9.17], [5.308, 9.598, 6.058], [4.627, 8.132, 5.707], [0.841, 7.464, 6.81], [4.285, 0.281, 5.641], [8.601, 1.551, 10.675], [6.223, 9.995, 12.419], [9.992, 10.207, 11.869], [9.294, 1.128, 12.106], [4.343, 5.45, 5.955], [10.373, 6.776, 9.509], [5.164, 6.171, 11.789], [7.54, 3.894, 10.823], [1.561, 4.012, 11.724], [4.011, 3.52, 11.258], [2.627, 5.575, 10.065], [8.479, 1.137, 13.445], [1.712, 0.873, 5.576], [10.087, 6.114, 12.412], [6.281, 8.409, 14.774], [3.724, 3.06, 20.546], [6.738, 8.579, 16.702], [3.07, 2.749, 16.512], [8.925, 8.306, 22.5], [7.222, 2.131, 14.674], [10.222, 3.055, 22.128], [2.31, 8.308, 21.027], [4.974, 3.056, 22.13], [6.445, 10.056, 20.738], [4.254, 3.602, 15.109], [1.627, 0.696, 14.573], [8.974, 6.555, 20.542], [9.111, 9.96, 18.345], [8.925, 1.308, 22.5], [10.222, 6.555, 22.128], [10.223, 10.054, 22.129], [7.559, 1.306, 21.024], [1.5, 8.523, 17.089], [2.808, 8.454, 18.839], [3.458, 3.141, 18.481], [5.278, 7.117, 17.514], [8.974, 10.054, 20.543], [3.676, 8.308, 22.503], [6.131, 5.462, 16.809], [5.094, 1.835, 18.46], [3.675, 4.812, 22.504], [2.309, 4.809, 21.028], [3.56, 6.456, 18.38], [10.02, 5.201, 17.321], [0.866, 4.806, 22.55], [3.675, 1.309, 22.503], [8.925, 4.807, 22.501], [1.197, 6.558, 20.739], [10.3, 8.022, 18.137], [8.976, 3.056, 20.542], [6.118, 8.305, 22.548], [0.404, 2.554, 17.74], [6.447, 3.055, 20.739], [8.26, 9.797, 16.645], [4.973, 10.055, 22.129], [1.502, 1.31, 16.522], [7.748, 6.691, 16.702], [6.118, 1.305, 22.551], [0.224, 5.111, 13.477], [1.196, 3.056, 20.741], [1.196, 10.058, 20.74], [7.56, 4.806, 21.025], [4.852, 5.415, 15.301], [2.309, 1.307, 21.028], [8.975, 6.532, 18.326], [1.458, 8.519, 15.066], [7.559, 8.306, 21.025], [3.974, 10.359, 18.458], [5.251, 2.545, 13.699], [6.023, 3.263, 16.215], [3.724, 10.057, 20.544], [4.973, 6.555, 22.128], [6.446, 6.555, 20.738], [3.725, 6.558, 20.544], [7.46, 4.649, 18.569], [7.823, 8.309, 18.859], [0.867, 8.306, 22.552], [7.899, 1.176, 18.871], [2.515, 1.346, 18.866], [6.902, 2.69, 18.09], [2.413, 4.806, 18.972], [5.601, 9.783, 17.707], [0.867, 1.305, 22.552], [0.457, 2.946, 15.202], [6.118, 4.804, 22.55], [2.315, 6.728, 16.956], [2.843, 10.181, 16.795], [3.912, 2.357, 12.546], [2.286, 9.656, 14.035], [0.978, 3.52, 13.613], [8.323, 2.587, 16.457], [4.786, 4.663, 18.114], [0.342, 10.384, 17.375], [9.974, 3.529, 16.66], [2.766, 3.226, 13.713], [6.201, 0.452, 14.911], [4.089, 9.571, 13.945], [7.894, 3.67, 13.566]]}, "structure_after_r2SCAN": {"cell_angstrom": [10.5, 10.5, 28.0], "elements": "O Si O Si O O O O O O Si O Si O O O O Si O Si O O O Si O O Si O O O O Si Si Si O O Si O Si O O O O O O O Si Si Si O Si O Si Si O Si O O O O Si O Si Si O O O O O O Si O O Hf O O Hf Hf Hf Hf O Hf O O Hf O Hf Hf Hf Hf O Hf O O O Hf O O Hf Hf O O O O O O O O O O O Hf Hf O O O O O Hf O Hf Hf O Hf Hf O O O Hf O O O O O O O Hf O O O O O O O Al Ti Al O O O Ti O O O O", "tags": "01110011101001001010010001100110000011100011000111010000011110111111101121121222211212222111122112211222212212121121222121121112222112111112121111111111111", "positions_angstrom": [[3.092, 1.121, 7.814], [0.25, 8.79, 11.57], [5.206, 5.906, 10.146], [5.868, 8.985, 11.128], [2.183, 6.984, 6.022], [3.866, 6.94, 8.063], [1.68, 2.192, 9.823], [10.299, 8.3, 10.091], [3.272, 0.804, 11.842], [9.058, 6.115, 8.732], [2.981, 9.987, 11.003], [5.565, 9.463, 7.655], [1.804, 0.98, 8.779], [0.153, 5.949, 10.864], [3.583, 2.873, 6.0], [0.832, 9.074, 6.661], [10.048, 3.599, 9.944], [8.568, 6.41, 7.221], [2.064, 10.169, 9.681], [7.041, 9.083, 8.217], [3.903, 4.361, 8.297], [10.328, 7.713, 12.688], [1.005, 6.893, 8.334], [4.42, 4.039, 6.782], [9.868, 6.897, 6.332], [5.833, 7.581, 11.913], [5.772, 9.602, 13.925], [9.535, 0.22, 5.653], [8.294, 2.97, 8.282], [0.119, 2.253, 12.178], [4.342, 9.236, 10.595], [8.001, 0.454, 6.186], [0.483, 0.132, 6.388], [3.167, 1.306, 6.209], [6.786, 10.088, 5.448], [8.024, 4.979, 6.599], [3.022, 4.714, 11.381], [6.087, 5.072, 12.546], [7.578, 4.551, 12.298], [7.524, 7.674, 7.463], [7.779, 2.079, 6.007], [0.487, 0.898, 7.834], [6.886, 8.996, 9.841], [8.531, 5.85, 12.322], [7.997, 10.326, 7.715], [5.934, 3.531, 6.989], [3.774, 6.914, 6.419], [8.541, 2.999, 9.881], [0.722, 2.987, 10.803], [1.91, 9.046, 11.928], [7.532, 3.424, 6.931], [3.679, 5.862, 12.339], [3.947, 5.738, 9.17], [5.308, 9.598, 6.058], [4.627, 8.132, 5.707], [0.841, 7.464, 6.81], [4.285, 0.281, 5.641], [8.628, 1.555, 10.662], [6.262, 9.965, 12.354], [10.131, 10.234, 11.754], [9.362, 1.098, 12.062], [4.343, 5.45, 5.955], [10.371, 6.76, 9.505], [5.202, 6.134, 11.778], [7.576, 3.916, 10.778], [1.577, 4.021, 11.694], [4.017, 3.484, 11.175], [2.636, 5.582, 10.068], [8.562, 0.99, 13.404], [1.712, 0.873, 5.576], [10.116, 6.111, 12.424], [6.364, 8.291, 14.642], [3.818, 2.8, 20.372], [6.842, 8.335, 16.573], [3.134, 2.512, 16.37], [9.019, 8.046, 22.326], [7.267, 1.981, 14.57], [10.315, 2.795, 21.954], [2.404, 8.048, 20.853], [5.067, 2.796, 21.956], [6.539, 9.796, 20.564], [4.311, 3.416, 15.004], [1.624, 0.495, 14.46], [9.068, 6.295, 20.368], [9.207, 9.716, 18.18], [9.018, 1.048, 22.326], [10.315, 6.295, 21.954], [10.317, 9.795, 21.955], [7.652, 1.046, 20.85], [1.581, 8.256, 16.939], [2.89, 8.2, 18.665], [3.56, 2.896, 18.326], [5.386, 6.861, 17.394], [9.067, 9.795, 20.369], [3.77, 8.049, 22.33], [6.232, 5.221, 16.685], [5.177, 1.56, 18.292], [3.769, 4.552, 22.33], [2.403, 4.549, 20.854], [3.652, 6.202, 18.219], [10.153, 4.978, 17.216], [0.96, 4.546, 22.376], [3.769, 1.049, 22.329], [9.019, 4.547, 22.327], [1.29, 6.298, 20.565], [10.379, 7.775, 17.971], [9.069, 2.796, 20.368], [6.212, 8.045, 22.374], [0.441, 2.291, 17.618], [6.541, 2.795, 20.565], [8.345, 9.576, 16.489], [5.067, 9.795, 21.955], [1.568, 1.082, 16.41], [7.846, 6.438, 16.534], [6.211, 1.046, 22.377], [0.296, 5.119, 13.475], [1.29, 2.796, 20.567], [1.29, 9.798, 20.566], [7.654, 4.546, 20.851], [4.91, 5.219, 15.212], [2.402, 1.047, 20.855], [9.056, 6.283, 18.174], [1.52, 8.258, 14.928], [7.652, 8.046, 20.851], [4.045, 10.105, 18.282], [5.307, 2.421, 13.553], [6.075, 3.058, 16.095], [3.818, 9.797, 20.371], [5.066, 6.295, 21.954], [6.539, 6.295, 20.564], [3.819, 6.299, 20.37], [7.57, 4.423, 18.44], [7.907, 8.064, 18.684], [0.961, 8.046, 22.378], [7.979, 0.927, 18.7], [2.593, 1.098, 18.68], [6.975, 2.448, 17.97], [2.504, 4.551, 18.797], [5.672, 9.513, 17.559], [0.961, 1.045, 22.378], [0.516, 2.81, 15.089], [6.211, 4.545, 22.376], [2.41, 6.471, 16.792], [2.923, 9.932, 16.6], [3.948, 2.281, 12.427], [2.346, 9.464, 13.988], [1.033, 3.51, 13.563], [8.374, 2.389, 16.333], [4.899, 4.41, 18.006], [0.44, 10.132, 17.236], [10.036, 3.313, 16.556], [2.806, 3.125, 13.609], [6.202, 0.344, 14.856], [4.152, 9.426, 13.811], [7.937, 3.551, 13.479]]}, "run_times": ["melt and quench of 2 cells with the learned potential PET-MAD, 64 runs (155 atoms): 1,878 to 4,129 s each on 4 vCPUs (AMD EPYC, Intel Xeon).", "r²SCAN relaxation, 128 runs (155 atoms): 105 to 705 s each on 16 vCPUs (AMD EPYC, Intel Xeon).", "HSE06 single point, 4 runs (155 atoms): 358 to 824 s each on 16 vCPUs (AMD EPYC, Intel Xeon)."]}